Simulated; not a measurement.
{"formula": "TaNi2TeSe", "space_group": "Pnma", "property": "optical response and colour of a metal", "method": {"name": "r²SCAN+rVV10", "program": "dft", "known_error": "In our tests on 21 metals, its reflectance near 633 nm missed the measured one by 4 percentage points in the median, but by 19 to 28 in copper, TiN and AuAl₂, and in an earlier test by 38 in VN."}, "notes": ["The spectrum is that of independent particles, without local fields or spin–orbit coupling. The free electrons' damping isn't calculated, but taken as 0.1 eV. The transitions between bands are smeared by 0.1 eV, and their lifetimes, which would smooth peaks and dips, are left out.", "A reflectance is a flat surface's at normal incidence, and the colour is that of its mirror reflection in daylight. They and ε are means over polarisations. The film is free-standing and has that mean ε, and the sunlight is AM1.5G. The sphere is far smaller than the wavelength, and a value for a range is a mean over photon energy.", "Local fields would change ε most for light polarised perpendicular to its layers.", "The lowest plasmon is taken as the first energy at which ε₁ rises through zero with an ε₂ under 2, or under 5 if that zero is sharp. The strongest peak of energy loss can lie far higher. Over 8 eV ε₁ often grazes zero, so the plasmon can be many eV wide, and another zero could have counted. Its energy hasn't been tested against measurement."], "values": {"unscreened_plasma_energy_of_free_electrons_eV": 2.83, "least_unscreened_plasma_energy_over_polarisations_eV": 0.59, "polarisation_of_plasmon_and_onset": "along b", "lowest_plasmon_eV": 19.54, "interband_onset_eV": null, "reflectance_percent": {"450 nm": 43, "550 nm": 45, "633 nm": 50, "650 nm": 50}, "permittivity_at_633_nm": {"ε1": 3.9, "ε2": 19}, "interband_ε2": {"0.5 eV": 5.0, "0.75 eV": 7.7, "1 eV": 13, "1.25 eV": 15, "1.5 eV": 20, "2 eV": 17, "3 eV": 13, "5 eV": 7.3}, "colour_CIELAB": {"L*": 73, "a*": 3, "b*": 3, "C*": 4}, "sunlight_absorbed_by_an_opaque_piece_percent": 54, "daylight_through_a_10_nm_film_percent": 31, "width_of_hyperbolic_range_eV": 0.13, "absorption_of_a_small_sphere_in_water_um2_per_um3": {"400 to 700 nm": 13, "700 to 1350 nm": 3.6}, "mean_interband_ε2_from_800_to_2500_nm": 12}, "structure": {"cell": {"a": 6.399, "b": 3.502, "c": 16.482}, "sites": [["Ni", "4c", 0.1005, 0.25, 0.1809], ["Ni", "4c", 0.2126, 0.25, 0.3198], ["Ta", "4c", 0.0937, 0.25, 0.7221], ["Te", "4c", 0.0935, 0.25, 0.9011], ["Se", "4c", 0.4066, 0.25, 0.1012]], "relaxed_in": "r²SCAN+rVV10", "starting_structure": "a calculated one from the Materials Project"}, "ground_state": {"method": "r²SCAN+rVV10", "program": "dft", "energy_above_hull_meV_per_atom": 0, "magnetic_order": "none"}, "notes_on_the_results": {"notes": ["The free electrons' plasma energy is 2.83 eV (3.4 along a, 3.5 along b and 0.6 along c). The plasmon is given for light polarised along b, where the crystal conducts best. That polarisation's ε₁ first rises through zero at 0.67 eV, but with an ε₂ of 9.9 that is too damped to count as a plasmon. The lowest zero that is sharp, or has little loss, is the plasmon at 19.54 eV. By axis, the lowest plasmons are: 6.24 eV (a zero at 0.67 eV is too damped) along a, none under 8 eV (a zero at 0.67 eV is too damped) along b and none under 8 eV along c.", "Up to 8 eV, the mean ε₂ of the transitions between bands has a local peak of 20 at 1.7 eV. For light polarised along b, the ε₂ of the transitions between bands is already over 1 at 0.3 eV, the lowest energy that is looked at, so no onset is given. A clear window, in which it stays under 1 just above the plasmon, is looked for only where the plasmon lies under 5 eV.", "At 633 nm, by axis, ε is 4.7 + 17i along a, −6.9 + 28i along b and 14 + 11i along c. Depending on the polarisation, it reflects 47% along a, 64% along b and 40% along c, a contrast of 24 points.", "The absorption of a small sphere of it in water has no strong, clear peak between 0.5 and 5 eV, but rises to 56 μm² per μm³ by 5 eV. The sphere's plasmon needs ε₁ near −3.5 and a small ε₂.", "From 0.44 eV to 0.57 eV the crystal is hyperbolic: ε₁ is negative for one polarisation and positive for another, and in both larger in size than ε₂. The loss matters least at 0.47 eV, where ε is −30 + 18i along a, −32 + 16i along b and 8.1 + 4.1i along c. Its lower end is set by the positive ε₁, and just beyond it ε is 6.1 + 6.5i along c. Its upper end is set by the negative ε₁, and just beyond it ε is −11 + 11i along b."]}, "run_times": {"this_property": ["r²SCAN+rVV10 single point with independent-particle optics (20 atoms, 160 k-points, 168 empty bands): 1.9 h on 16 vCPUs (AMD EPYC)."]}}